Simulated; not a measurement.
{"formula": "Ni3Al4", "space_group": "Ia-3d", "property": "electric field gradients and quadrupole couplings", "method": {"name": "r²SCAN", "program": "our DFT code", "known_error": "In our tests on 74 crystals, 83 quadrupole couplings of various elements lay typically 10% from the measured ones, and within 25% four times in five, though small ones can be far off."}, "notes": ["The gradients are for atoms at rest. Vzz is the tensor's principal value of largest size. A coupling is the size of eQVzz/h, for the isotope's tabulated quadrupole moment Q (Stone, IAEA, INDC(NDS)-0833, 2021). A site's number counts its element's sites in the structure's order.", "The gradient at Ni is less sure than the known error says. In our repeats of gradients over 0.3 × 10²¹ V/m² that passed our other checks, our DFT code's and VASP's sizes differed by over a quarter at 17 of 48 sites of Ni and 12 of 44 of Ir, against 4% of all others."], "caution": "Some of these results are doubtful; see the notes after them.", "values": {"sites": {"Ni": {"Vzz_1e21_V_per_m2": -1.36, "asymmetry": 0.18, "isotope": "61Ni", "quadrupole_coupling_size_MHz": 5.34, "highest_NQR_line_MHz": 2.69}, "Al1": {"Vzz_1e21_V_per_m2": 3.89, "asymmetry": 0.0, "Vzz_axis": "along ⟨111⟩", "isotope": "27Al", "quadrupole_coupling_size_MHz": 13.8, "highest_NQR_line_MHz": 4.14}, "Al2": {"Vzz_1e21_V_per_m2": 2.41, "asymmetry": 0.43, "Vzz_axis": "along ⟨110⟩", "isotope": "27Al", "quadrupole_coupling_size_MHz": 8.53, "highest_NQR_line_MHz": 2.47}}}, "structure": {"cell": {"a": 11.317}, "sites": [["Ni", "48g", 0.125, 0.3688, 0.8812], ["Al", "16a", 0, 0, 0], ["Al", "48f", 0.0083, 0, 0.25]], "relaxed_in": "r²SCAN", "starting_structure": "a calculated one from the Materials Project"}, "ground_state": {"method": "r²SCAN", "program": "our DFT code", "energy_above_hull_meV_per_atom": 0, "magnetic_order": "none"}, "notes_on_the_results": {"notes": ["By Löwdin's projections, Al1's p orbital along the axis of Vzz holds 0.63 electrons, and the two across it 0.86 each on average; Al2's p orbital along the axis of Vzz holds 0.69 electrons, and the two across it 0.84 each on average. These counts move charge from anions to cations, so they compare only between sites with like neighbours, and to about 0.03 electron. In our tests such counts followed large changes of a gradient, but not always those of about 10%.", "At Ni, a coarser mesh of k-points may change the gradient by up to a quarter, or by 0.04 × 10²¹ V/m² where it is small."]}, "run_times": {"this_property": ["Our DFT code, r²SCAN single point with electric field gradients, 2 runs (56 atoms): 15 s (5×5×5 k-mesh) and 42 s (6×6×6 k-mesh) on 16 vCPUs.", "Our DFT code, r²SCAN single point (56 atoms, 5×5×5 k-mesh): 26 s on 16 vCPUs (AMD EPYC).", "Together these used 22 vCPU-minutes."]}}